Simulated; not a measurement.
{"formula": "Sc5MnRh6", "space_group": "Immm", "property": "relaxed structure and formation energy", "method": {"name": "r²SCAN", "program": "dft", "known_error": "On magnetic metals in our tests, it missed measured formation enthalpies by 0.08 eV per atom and volumes by 2% on average. Its competing phases and elements may have used any of our builds. Put on one zero, their energies agreed within 0.13 meV per atom in nine of ten, but about one magnetic run in fifty ended in another state."}, "notes": ["A learned potential took the relaxation's first steps, and DFT finished it. No distortion of lower symmetry was looked for, except any that an order of spins or orbitals brings, so the crystal may be unstable against one.", "The hull is built from a list of measured and predicted phases of these elements, in the same method. Most of those were relaxed by a learned potential and then loosely by DFT, which in a few left the potential's cell as it was.", "In our tests the cohesive energies of 22 transition metals missed by 0.4 eV per atom on average, and a compound carries its elements' errors in proportion.", "The states at the Fermi level are averaged over about 0.1 eV.", "A label such as Sc1 counts that element's sites, in the structure's order.", "The formation energy is relative to hcp Sc (ferromagnetic in r²SCAN, unlike the real metal; the moments lower that metal by about 40 meV per Sc atom), antiferromagnetic δ-Mn (lower in r²SCAN than its usual form) and fcc Rh.", "Our list of phases has no other structure of this formula, so none was compared.", "r²SCAN can give a metal moments that are too large, or that the real one lacks, and can choose the wrong order."], "structure": {"cell": {"a": 4.491, "b": 6.387, "c": 13.469}, "sites": [["Sc", "2a", 0, 0, 0], ["Sc", "4i", 0, 0, 0.3405], ["Sc", "4j", 0.5, 0, 0.1689], ["Mn", "2d", 0.5, 0, 0.5], ["Rh", "4h", 0, 0.2526, 0.5], ["Rh", "8l", 0, 0.25, 0.1663]], "relaxed_in": "r²SCAN", "before_relaxation": {"source": "a calculated one from the Alexandria database", "space_group": "Immm", "cell": {"a": 4.516, "b": 6.421, "c": 13.532}, "sites": [["Sc", "2a", 0, 0, 0], ["Sc", "4i", 0, 0, 0.3404], ["Sc", "4j", 0.5, 0, 0.169], ["Mn", "2d", 0.5, 0, 0.5], ["Rh", "4h", 0, 0.252, 0.5], ["Rh", "8l", 0, 0.2505, 0.1659]]}}, "values": {"formation_energy_eV_per_atom": -0.987, "energy_above_hull_meV_per_atom": 3, "cohesive_energy_eV_per_atom": 5.65, "band_gap_eV": 0.0, "states_at_fermi_level_per_eV_per_atom": 0.23, "unenhanced_sommerfeld_coefficient_mJ_per_K2_per_mol_of_atoms": 0.54, "density_g_per_cm3": 7.71, "volume_Å3_per_atom": 16.1, "magnetic_order": "ferromagnetic", "kind_of_order_is_decided_in_this_method": true, "net_moment_μB_per_formula_unit": 4.59, "dimensions_of_bonding": 3, "is_polar": false, "nearest_neighbours_Å": {"Sc–Rh": 2.69, "Mn–Rh": 2.75}, "neighbours": {"Sc1": "8 Rh at 2.75 Å, 2 Mn at 3.19 Å and 4 Sc at 3.20 Å", "Sc2": "8 Rh (2 at 2.69, 4 at 2.76 and 2 at 2.84 Å), 2 Mn at 3.11 Å and 4 Sc (2 at 3.20 and 2 at 3.22 Å)", "Sc3": "8 Rh (2 at 2.73, 4 at 2.76 and 2 at 2.77 Å) and 6 Sc (4 at 3.20 and 2 at 3.22 Å)", "Mn": "8 Rh (4 at 2.75 and 4 at 2.76 Å) and 6 Sc (4 at 3.11 and 2 at 3.19 Å)", "Rh1": "6 Sc (2 at 2.69, 2 at 2.75 and 2 at 2.77 Å), 2 Mn at 2.76 Å and 6 Rh (1 at 3.16, 4 at 3.17 and 1 at 3.23 Å)", "Rh2": "7 Sc at 2.73 to 2.84 Å, 1 Mn at 2.75 Å and 6 Rh (2 at 3.17, 2 at 3.18 and 2 at 3.19 Å)"}, "lowest_mixture_of_other_formulas": [{"formula": "ScRh", "space_group": "Pm-3m", "share_of_atoms": 0.5, "formation_energy_eV_per_atom": -1.075, "structure_is_from": "the Materials Project"}, {"formula": "Sc2MnRh3", "space_group": "P-3m1", "share_of_atoms": 0.5, "formation_energy_eV_per_atom": -0.905, "structure_is_by_analogy": true}], "energy_above_that_mixture_meV_per_atom": 3}, "notes_on_the_results": {"notes": ["The relaxed crystal is itself among the listed phases, one from Alexandria."]}, "run_times": {"relaxation_and_ground_state": ["The learned potential PET-OMat, first guess at the structure, which DFT may not use (12 atoms): 9 s on 4 vCPUs (AMD EPYC).", "r²SCAN single point, 3 runs (12 atoms, spin-polarised): from 15 s (48 k-points) to 21 s (192 k-points, light settings) on 4 vCPUs (AMD EPYC), summing to 52 s.", "r²SCAN single point, 9 runs (spin-polarised): from 8 s (12 atoms, 240 k-points, light settings) to 38 s (48 atoms, 40 k-points, light settings) on 16 vCPUs (AMD EPYC), summing to 2.9 min.", "r²SCAN relaxation, 3 runs (spin-polarised, 4 steps): from 17 s (12 atoms, 192 k-points) to 40 s (24 atoms, 240 k-points) on 16 vCPUs (AMD EPYC), summing to 84 s.", "r²SCAN single point with band energies (12 atoms, 480 k-points, bands at 220 k-points, spin-polarised): 34 s on 16 vCPUs (AMD EPYC).", "Together these used 82 vCPU-minutes."]}}